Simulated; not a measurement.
{"formula": "Bi4Ti3O12", "space_group": "Aea2", "property": "phonon spectrum", "method": {"name": "harmonic phonons by finite displacements in r²SCAN", "program": "Our DFT code for the forces and phonopy 4.13 for the interpolation, with our own scripts for the force constants and sums", "known_error": "In our tests of r²SCAN, 11 of 136 crystals with a measured structure had an imaginary mode, and in 7 crystals whose lowest mode was at 20i to 73i cm⁻¹, VASP's lay within 9 cm⁻¹ of it."}, "notes": ["The force constants are from frozen waves at 6 distinct wavevectors, on a superlattice that is at least 10 Å across.", "The LO–TO splitting is from Born charges and ε∞ found by perturbation theory in our DFT code with r²SCAN.", "The zone's boundary is listed only where a wave doubles the cell.", "The dispersion's lines are in the reciprocal axes of the conventional cell, and run from Γ up to the wave that doubles the primitive cell. A point with * is interpolated, which is least sure for the lowest branches, and can make a real mode imaginary. At ζ = 0 the longitudinal modes have their shift for that direction. Only the lowest and the highest modes are listed, and … stands for the rest.", "A negative frequency is an imaginary one.", "Wavevectors q are in the reciprocal axes of the conventional cell. After ≡ comes the shortest equivalent one.", "The vibrations are calculated without spin–orbit coupling, which can shift them with such heavy atoms.", "The remaining notes are on the crystal's structure and ground state.", "With spin–orbit coupling a gap in r²SCAN is usually too narrow, so it needn't be nearer the real one than the gap without."], "caution": "Some of these results are doubtful; see the notes after them.", "structure": {"cell": {"a": 5.425, "b": 33.003, "c": 5.478}, "sites": [["Bi", "8b", 0.0006, 0.0662, 0], ["Bi", "8b", 0.023, 0.2114, 0.0219], ["Ti", "4a", 0, 0, 0.4551], ["Ti", "8b", 0.002, 0.3723, 0.9498], ["O", "8b", 0.0578, 0.1801, 0.4408], ["O", "8b", 0.0701, 0.4416, 0.9042], ["O", "8b", 0.2059, 0.3766, 0.6389], ["O", "8b", 0.2272, 0.11, 0.7009], ["O", "8b", 0.2387, 0.2501, 0.7443], ["O", "8b", 0.2454, 0.0092, 0.1687]], "relaxed_in": "r²SCAN", "starting_structure": "a calculated one from the Materials Project"}, "values": {"has_imaginary_modes": true, "most_imaginary_frequency_cm-1": -54, "most_imaginary_at": "Γ", "highest_frequency_cm-1": 847, "optical_frequencies_at_gamma_cm-1": [-54, 34, 36, 48, 49, 51, 58, 67, 71, 72, 72, 72, 74, 79, 83, 91, 96, 102, 105, 111, 126, 131, 134, 134, 142, 144, 148, 151, 163, 175, 175, 180, 187, 187, 194, 202, 202, 208, 214, 218, 224, 226, 229, 232, 239, 243, 252, 253, 254, 266, 269, 272, 273, 278, 290, 297, 298, 303, 310, 314, 321, 325, 325, 328, 337, 358, 361, 363, 367, 369, 370, 377, 382, 388, 388, 395, 398, 399, 407, 410, 411, 437, 438, 444, 456, 456, 462, 481, 483, 484, 489, 508, 512, 513, 516, 528, 549, 552, 553, 558, 567, 587, 609, 654, 666, 666, 780, 781, 796, 830, 847], "frequencies_at_zone_boundary_cm-1": {"q = (0, 0, 1) ≡ (0, 1, 0)": [-51, 23, 24, 26, 28, 41, 42, 49, 50, 58, 70, 71, 71, 71, 75, 78, 80, 83, 95, 97, 102, 108, 110, 123, 134, 136, 137, 140, 149, 151, 160, 168, 179, 179, 181, 190, 191, 201, 201, 207, 209, 212, 218, 223, 223, 235, 238, 239, 246, 251, 252, 255, 261, 274, 277, 279, 281, 283, 298, 299, 304, 310, 314, 322, 322, 325, 330, 337, 358, 361, 364, 367, 369, 376, 384, 386, 388, 396, 398, 400, 406, 409, 411, 434, 438, 443, 455, 456, 458, 462, 481, 483, 489, 508, 512, 513, 515, 528, 549, 550, 553, 558, 567, 587, 587, 609, 666, 666, 673, 780, 781, 830, 847, 847], "q = (0, 1/2, 1/2)": [42, 42, 49, 49, 55, 55, 60, 60, 61, 61, 68, 68, 74, 74, 83, 83, 90, 90, 102, 102, 119, 119, 122, 122, 142, 142, 160, 160, 166, 166, 175, 175, 186, 186, 191, 191, 192, 192, 206, 206, 217, 217, 218, 218, 236, 236, 253, 253, 264, 264, 273, 273, 280, 280, 290, 290, 298, 298, 302, 302, 315, 315, 327, 327, 331, 331, 337, 337, 347, 347, 371, 371, 377, 377, 378, 378, 386, 386, 414, 414, 417, 417, 427, 427, 435, 435, 456, 456, 461, 461, 473, 473, 490, 490, 494, 494, 513, 513, 532, 532, 546, 546, 601, 601, 653, 653, 664, 664, 774, 774, 781, 781, 796, 796], "q = (1/2, 0, 0)": [43, 43, 49, 49, 52, 52, 63, 63, 67, 67, 72, 72, 78, 78, 81, 81, 85, 85, 92, 92, 107, 107, 117, 117, 134, 134, 146, 146, 164, 164, 171, 171, 176, 176, 182, 182, 207, 207, 214, 214, 220, 220, 226, 226, 257, 257, 264, 264, 268, 268, 272, 272, 286, 286, 292, 292, 298, 298, 308, 308, 314, 314, 332, 332, 334, 334, 343, 343, 351, 351, 356, 356, 363, 363, 376, 376, 378, 378, 401, 401, 410, 410, 422, 422, 436, 436, 452, 452, 463, 463, 473, 473, 484, 484, 495, 495, 518, 518, 535, 535, 559, 559, 615, 615, 623, 623, 692, 692, 768, 768, 786, 786, 801, 801], "q = (1/2, 0, 1) ≡ (1/2, 1, 0)": [44, 44, 49, 49, 52, 52, 62, 62, 68, 68, 73, 73, 76, 76, 81, 81, 85, 85, 92, 92, 107, 107, 120, 120, 135, 135, 144, 144, 165, 165, 169, 169, 177, 177, 184, 184, 200, 200, 214, 214, 223, 223, 227, 227, 255, 255, 264, 264, 268, 268, 274, 274, 283, 283, 293, 293, 297, 297, 308, 308, 314, 314, 332, 332, 336, 336, 343, 343, 351, 351, 355, 355, 364, 364, 372, 372, 380, 380, 401, 401, 409, 409, 421, 421, 436, 436, 451, 451, 464, 464, 475, 475, 481, 481, 496, 496, 518, 518, 535, 535, 559, 559, 615, 615, 623, 623, 692, 692, 767, 767, 786, 786, 801, 801], "q = (1/2, 1/2, 1/2)": [46, 46, 47, 47, 52, 52, 58, 58, 65, 65, 70, 70, 75, 75, 75, 75, 91, 91, 109, 109, 133, 133, 138, 138, 143, 143, 156, 156, 161, 161, 169, 169, 170, 170, 188, 188, 197, 197, 205, 205, 218, 218, 239, 239, 247, 247, 249, 249, 260, 260, 268, 268, 287, 287, 297, 297, 301, 301, 315, 315, 320, 320, 334, 334, 344, 344, 349, 349, 361, 361, 364, 364, 383, 383, 386, 386, 391, 391, 424, 424, 427, 427, 437, 437, 447, 447, 454, 454, 477, 477, 486, 486, 489, 489, 500, 500, 502, 502, 509, 509, 551, 551, 568, 568, 647, 647, 649, 649, 766, 766, 768, 768, 788, 788]}, "dispersion_cm-1": {"(ζ, 0, 0)": {"ζ = 0": [-54, 0, 0, 0, 36, 36, 48, 49, 51, 58, 67, 71, 72, 72, 72, 77, 79, "…", 780, 781, 796, 830, 847], "ζ = 1/4*": [29, 33, 39, 43, 50, 53, 55, 62, 64, 66, 66, 75, 76, 77, 78, "…", 776, 780, 791, 820, 823], "ζ = 1/2": [43, 43, 49, 49, 52, 52, 63, 63, 67, 67, 72, 72, 78, 78, 81, 81, 85, 85, 92, 92, 107, 107, 117, 117, 134, 134, 146, 146, 164, 164, "…", 623, 623, 692, 692, 768, 768, 786, 786, 801, 801]}, "(0, ζ, 0)": {"ζ = 0": [-51, 0, 0, 0, 34, 36, 49, 51, 57, 67, 71, 71, 72, 72, 74, 76, 79, "…", 780, 781, 830, 847, 847], "ζ = 1/2*": [-51, 14, 14, 19, 32, 34, 49, 50, 56, 60, 70, 71, 71, 72, 74, "…", 780, 781, 830, 847, 847], "ζ = 1": [-51, 23, 24, 26, 28, 41, 42, 49, 50, 58, 70, 71, 71, 71, 75, "…", 780, 781, 830, 847, 847]}, "(0, 0, ζ)": {"ζ = 0": [-54, 0, 0, 0, 34, 40, 48, 49, 51, 58, 67, 71, 72, 72, 73, 74, 79, "…", 780, 781, 796, 830, 847], "ζ = 1/2*": [41, 44, 46, 51, 55, 55, 60, 60, 61, 62, 68, 68, 73, 76, 81, "…", 775, 780, 782, 795, 796], "ζ = 1": [-51, 23, 24, 26, 28, 41, 42, 49, 50, 58, 70, 71, 71, 71, 75, "…", 780, 781, 830, 847, 847]}}, "density_of_states": {"bin_width_cm-1": 50, "percent_of_modes": [4, 13, 7, 10, 8, 9, 10, 9, 7, 6, 6, 2, 2, 2, 0, 4, 1], "percent_imaginary": 0.1}, "mean_frequency_cm-1": null, "zero_point_energy_meV_per_atom": null, "vibrational_entropy_J_per_K_mol_atoms": null, "isochoric_heat_capacity_J_per_K_mol_atoms": null}, "ground_state": {"method": "r²SCAN", "program": "our DFT code", "energy_above_hull_meV_per_atom": 0, "magnetic_order": "none"}, "notes_on_the_results": {"notes": ["There are imaginary modes at 2 of the 6 wavevectors that were calculated. The lowest calculated mode is 54i cm⁻¹ at Γ. It has 96% of its kinetic energy on O. O moves furthest. So the crystal would distort at 0 K, unless zero-point motion prevents it. Heat can make such a structure stable, which harmonic phonons can't show.", "The optical frequencies at Γ are without the shift of the longitudinal modes, which takes none above the highest.", "The sums over the modes don't count as values, since they need every mode to be real. With every imaginary mode taken as a real one of the same size, the sums over the zone give a mean frequency of 316 cm⁻¹, a zero-point energy of 58.8 meV per atom, and at 298 K an entropy of 23.5 and a heat capacity of 20.0 J/(K·mol of atoms).", "The remaining notes are on the crystal's structure and ground state.", "The ground state's band edges weren't searched for again with spin–orbit coupling, so its gap with that may be too wide.", "Without spin–orbit coupling, a wide gap in r²SCAN of an oxide of Bi is typically within about 10% of the measured edge of absorption."]}, "run_times": {"this_property": ["Our DFT code, r²SCAN single point, 260 runs: from 37 s (38 atoms, 72 k-points) to 3.7 min (76 atoms, 36 k-points) on 16 vCPUs (AMD EPYC), summing to 10 h.", "Our DFT code, r²SCAN DFPT permittivity and Born charges with their ground state (38 atoms, 30 k-points, further k-points of its own for the field's response): 97 s on 16 vCPUs (AMD EPYC).", "phonopy, phonon spectrum and thermal properties from given force constants (38 atoms): 14 s on 4 vCPUs (AMD EPYC).", "phonopy, phonon density of states from given force constants (38 atoms): 6 s on 4 vCPUs (AMD EPYC).", "phonopy, phonon dispersion from given force constants (38 atoms): 3 s on 4 vCPUs (AMD EPYC).", "Together these used 161 vCPU-hours."]}}